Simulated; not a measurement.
{"step": "cyclo[CCCH(O)CHCHCH]* + O* → cyclo[CCCCH(O)CHCH]* + OH*", "face": "Mo(321)", "about": "Part of a network of reactions for the thermal atomic layer deposition of Mo on itself. The slab was cut from the crystal at rev-vdW-DF2's lattice (a = 3.149 Å), and is 8.2 Å thick, with its lowest 45% of atoms held. It has narrow (110) terraces, between close-packed steps. In rev-vdW-DF2's tests of this slab with Cl, CO and an adatom, a finer k-mesh than the energies' moved an energy of adsorption by up to 0.02 eV (0.9%), a wider cell (where the site was the same) by 0.010 eV (0.5%), and more held layers by 0.007 eV (0.4%), where the percentages are of those energies' mean size.", "method": "Plane-wave PAW DFT in our DFT code. rev-vdW-DF2 made the structures and vibrations, from starts that learned potentials proposed, and r²SCAN+rVV10, optB88-vdW and RPBE are single points on those structures. optB88-vdW is close kin to rev-vdW-DF2, so their agreement shows little, and RPBE has no dispersion, so it binds large fragments too weakly. A star marks what is adsorbed. Each fragment is alone in its cell on a clean face, where a film that grows is crowded and rough. Energies are electronic, with no zero-point energy unless they say so. The slab is Mo66, with its lowest 30 atoms held, in a cell of 1.11 nm² by 25 Å, with a dipole correction. Its k-mesh is 2×2 shifted for structures and 3×3 for energies, which are extrapolated from a Gaussian smearing of 0.2 eV. Each energy had a search for lower electronic states. rev-vdW-DF2's also tested for a magnet, and the other methods have spin only where it found one. Wavenumbers are with the slab held still, so by the reduced mass the stretch of a bond to one of its atoms is too low, by up to about half where that atom is much the lighter. Reactants and products are each at their lowest found, and apart, from runs that aren't among those timed here. Atoms count as bonded within 1.22 times the sum of their covalent radii plus 0.1 Å, and hollows of different stacking aren't told apart.", "search": "The learned potential PET-MAD began 18 scans and 40 guesses with the bonds half made, and refined the lowest, which it also tried at 24 other places. Another learned potential climbed from 32 copies of the lowest tops. DFT tried 4 of the lowest paths, and a lower one may exist. Moves between sites and conformers are taken to be faster than the step. One calculator jumped between all these structures, which is the likely cause of any warning on its trajectory's energy.", "known_errors": ["Against 15 barriers of small molecules on Ru, Rh, Ir and NiAl, derived from measurements (three are those of functionals that match molecular beams, one of them RPBE), the mean absolute error was 0.41 eV (46% of the mean size) in rev-vdW-DF2, 0.50 (55%) in r²SCAN+rVV10, 0.35 (39%) in optB88-vdW and 0.16 (18%) in RPBE. On average rev-vdW-DF2 put the 7 from the gas 0.56 eV (77%) too low, the 5 splittings on the surface 0.29 eV (31%) too low and the 3 recombinations 0.28 eV (22%) too high. In rev-vdW-DF2, 29 differences between them of over 0.2 eV (0.87 on average) were 58% off, and 86% had the right sign. So rev-vdW-DF2 missed our pass mark (0.2 eV and 25%, with differences under 50% off and 85% right in sign). RPBE met it. Trends between faces are barely tested. No measured case had a halogen, a precursor or a large ligand, or was on Mo or a silicide.", "A random 162 steps were searched again on PET-MAD alone, about three times as hard and from another seed. In rev-vdW-DF2 its top was over 0.1 eV lower (about 14% of a typical barrier) in 24, and that much higher in 11. Only 10 of the lower ones were converged saddles that lead to the products, and those were at most 0.5 eV lower.", "As a test of the program alone, VASP made r²SCAN+rVV10 single points on the same structures for 1099 steps of smaller fragments without spin. Its barriers differed from our DFT code's by a mean 0.004 eV (0.6% of their mean size), and by at most 0.03."], "outcome": "The top is a saddle that was converged on DFT's forces, with a negative curvature along its mode. DFT relaxations from its two sides gave the structures before and after it. Those could stop at 0.05 eV/Å, so either may be a shelf and no true minimum.", "top_above_the_reactants_eV": {"rev-vdW-DF2": 1.88, "r²SCAN+rVV10": 1.99, "optB88-vdW": 1.96, "RPBE": 2.06, "range": "0.18 eV, 9% of their mean size (0.11 eV without RPBE)"}, "reaction_energy_eV": {"rev-vdW-DF2": 0.78, "r²SCAN+rVV10": 0.76, "optB88-vdW": 0.85, "RPBE": 0.72, "range": "0.13 eV, 17% of their mean size (0.09 eV without RPBE)", "signs": "agree"}, "rates": {"about": "By transition-state theory, at kT/h over the highest in free energy of the top and the two sides, with no tunnelling, diffusion or count of equivalent paths. Where two fragments meet, a constant is per site, and is to be multiplied by both coverages. The adsorbate's atoms vibrate harmonically on a rigid slab, with imaginary modes and those under 50 cm⁻¹ raised to that, which understates the entropy of what is loosely bound.", "°C": [200, 300, 400], "forward": {"rev-vdW-DF2_zero_point_change_to_the_top_eV": -0.16, "rev-vdW-DF2_prefactor_over_the_top_at_300_°C_per_s": "5.7e+12", "log10_rate_constant_per_s": {"rev-vdW-DF2": [-5.6, -2.4, -0.1], "r²SCAN+rVV10": [-6.9, -3.4, -1.0], "optB88-vdW": [-6.5, -3.1, -0.7], "RPBE": [-7.6, -4.0, -1.4], "range": [2.0, 1.6, 1.3], "range_without_RPBE": [1.3, 1.0, 0.9]}}, "backward": {"rev-vdW-DF2_zero_point_change_to_the_top_eV": -0.12, "rev-vdW-DF2_prefactor_over_the_top_at_300_°C_per_s": "2.7e+12", "log10_rate_constant_per_s": {"rev-vdW-DF2": [1.9, 3.8, 5.1], "r²SCAN+rVV10": [0.6, 2.6, 4.1], "optB88-vdW": [1.9, 3.7, 5.0], "RPBE": [-0.6, 1.7, 3.3], "range": [2.5, 2.1, 1.8], "range_without_RPBE": [1.3, 1.2, 1.0]}}}, "in_rev-vdW-DF2": {"apart": {"cyclo[CCCH(O)CHCHCH]*": "O to 2 Mo; C to 1 Mo (×2); C to 4 Mo; C to 3 Mo; C to 2 Mo", "O*": "O to 3 Mo", "OH*": "O to 2 Mo", "cyclo[CCCCH(O)CHCH]*": "O to 2 Mo; C to 1 Mo (×2); C to 4 Mo; C to 3 Mo (×2); C to 2 Mo"}, "along_the_path": {"before": {"eV_against_the_top_on_the_structures_mesh": -1.3, "parting_C6–H7_Å": 1.1, "forming_H7–O12_Å": 2.86, "bonded": "O to 2 Mo; C to 1 Mo (×2); C to 4 Mo; C to 3 Mo; C to 2 Mo; O to 4 Mo"}, "top": {"eV_against_the_top_on_the_structures_mesh": 0.0, "parting_C6–H7_Å": 1.4, "forming_H7–O12_Å": 1.23, "bonded": "O to 2 Mo; C to 1 Mo (×2); C to 4 Mo; C to 3 Mo; C to 2 Mo (×2); O to 3 Mo"}, "after": {"eV_against_the_top_on_the_structures_mesh": -0.23, "parting_C6–H7_Å": 1.92, "forming_H7–O12_Å": 0.99, "bonded": "O to 2 Mo; C to 1 Mo (×2); C to 4 Mo; C to 3 Mo; C to 2 Mo (×2); O to 3 Mo"}}, "at_the_top": {"bonds_to_the_slab_Å": {"O1–Mo(s)": [2.11, 2.12], "C2–Mo(s)": [2.4], "C4–Mo(s)": [2.21, 2.28, 2.52, 2.6], "C5–Mo(s)": [2.18, 2.2, 2.2], "C6–Mo(s)": [2.41, 2.61], "C8–Mo(s)": [2.2], "C10–Mo(s)": [2.34, 2.43], "O12–Mo(s)": [2.15, 2.2, 2.3]}, "own_bonds_Å": {"O1–C2": 1.47, "C2–C4": 1.54, "C4–C5": 1.45, "C5–C6": 1.43, "C6–H7": 1.4, "C6–C8": 1.45, "C2–C10": 1.57, "C8–C10": 1.48, "H7–O12": 1.23}, "bader_charge_e": -3.29, "bader_charges_e": {"O1": -1.06, "C2": 0.42, "C4": -0.54, "C5": -0.64, "C6": -0.39, "C8": -0.21, "C10": -0.3, "O12": -1.13}, "work_function_eV": {"clean": 4.45, "with_it": 4.21}, "d_band_centre_of_the_bonded_atoms_when_clean_eV": -0.19, "largest_move_of_a_slab_atom_Å": 0.29, "wavenumbers_cm-1": "1338i 202 208 238 252 266 311 316 388 405 434 456 461 524 543 562 623 665 780 808 876 910 925 953 1018 1081 1106 1193 1199 1245 1246 1281 1379 2880 3015 3031", "structure_Å": "O1 0.00 0.00 1.51; C2 -0.12 1.45 1.68; H3 0.50 1.75 2.54; C4 0.26 2.20 0.40; C5 -0.19 3.58 0.39; C6 -1.40 4.05 0.98; H7 -2.33 5.10 0.83; C8 -2.11 3.13 1.84; H9 -2.80 3.52 2.59; C10 -1.64 1.73 1.94; H11 -2.01 1.19 2.82; O12 -3.36 5.66 0.47; Mo(s) 0.67 -1.41 0.09; Mo(s) -1.51 0.32 0.07; Mo(s) 0.75 1.15 -1.48; Mo(s) -1.32 2.99 -1.40; Mo(s) 1.73 3.58 -0.68; Mo(s) -0.33 5.51 -0.61; Mo(s) -3.23 2.22 0.17; Mo(s) -3.26 4.90 -1.54; Mo(s) -2.44 7.33 -0.62; Mo(s) -5.21 4.37 0.02"}}, "run_times": ["a search for a fragment's poses with the learned potential PET-MAD (77 atoms): 1,163 s on 16 vCPUs (Intel Xeon).", "a search for a step's saddles with the learned potential PET-MAD (78 atoms): 669 s on 16 vCPUs (AMD EPYC).", "rev-vdW-DF2 search for a saddle and its ends in our DFT code, with the learned potential PET-MAD choosing the steps, 2 runs (78 atoms): 445 to 852 s each on 16 vCPUs (AMD EPYC, Intel Xeon).", "rev-vdW-DF2 relaxation of a slab in our DFT code (66 atoms): 29 s on 16 vCPUs (AMD EPYC).", "rev-vdW-DF2 single point on a slab in our DFT code, with a search for lower electronic states, 3 runs (66 to 78 atoms): 16 to 309 s each on 16 vCPUs (AMD EPYC).", "r²SCAN+rVV10 single point on a slab in our DFT code, with a search for lower electronic states, 2 runs (66 to 78 atoms): 117 to 154 s each on 16 vCPUs (AMD EPYC).", "optB88-vdW single point on a slab in our DFT code, with a search for lower electronic states, 2 runs (66 to 78 atoms): 36 to 57 s each on 16 vCPUs (AMD EPYC).", "RPBE single point on a slab in our DFT code, with a search for lower electronic states, 2 runs (66 to 78 atoms): 34 to 128 s each on 16 vCPUs (AMD EPYC, Intel Xeon).", "searches for saddles and their ends with a learned potential, and not DFT (78 atoms): 19 s on one shared H100.", "rev-vdW-DF2 force constants of an adsorbate by finite differences in our DFT code, 2 runs (78 atoms): 489 to 1,860 s each on 16 vCPUs (AMD EPYC, Intel Xeon)."]}